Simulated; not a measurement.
{"property": "binding energies and charge levels of a defect pair", "host": "β-Ga₂O₃", "formula": "Ga2O3", "space_group": "C2/m", "defect": "Cl on a site of O next to Ge on a site of Ga", "symbol": "Cl_O–Ge_Ga", "method": "The defects' values and the gaps are calculated by DFT, and not measured. The main ones are the hybrid HSE06's, with PBE0's and r²SCAN's beside them where those were obtained. The program is the DFT code, a plane-wave PAW code, at 420 eV, with one mean-value k-point in each supercell. In every functional the cell is held at r²SCAN's lattice, and the host's sites and the distances between them are r²SCAN's. At each charge r²SCAN relaxed many starts in the small cell (sites, bonds made or broken, spins and random moves), and the best of those in the main cell. HSE06 then relaxed the best few at the charges that might be stable, with further starts where a carrier might settle on one atom. PBE0, whose gap is wider, relaxed HSE06's lowest states again. Charged cells have Kumagai and Oba's correction (Phys. Rev. B 89, 195205), by our own code, with the static permittivity. Band edges are the perfect crystal's in the same functional, a hybrid's from a coarse mesh plus r²SCAN's change to a fine one, and they aren't shifted to the measured gap. As a check of the size, r²SCAN's lowest structures were relaxed again in the large cell. There is no spin–orbit coupling, dispersion term or vibrational energy. Each run's spin is collinear and fixed. Open shells with no net spin were tried only on dangling bonds in a covalent crystal, or where some moments had turned over by themselves. Holes on separate anions were mostly tried only with parallel spins, so their net spin is undecided.", "known_error": "Against 60 measured levels of pairs, most of them in Si and none a deep one in an oxide, this method's HSE06 missed by 0.09 eV on average and by at most 0.42, so close levels or spins may be in the wrong order, and 14 of the 60 came out metastable or at or beyond a band's edge. Against 18 measured binding energies HSE06 missed by 0.21 eV on average and by at most 0.74, nearly always binding too strongly. Other functionals' values weren't checked against measurements. Levels in wide-gap oxides and nitrides are probably less sure, since they move with the share of exact exchange. The large cell moved about 95% of r²SCAN's levels and bindings by 0.09 eV or less, though it tends to move a layered host's further. Searching 61 defects again, with three times the random moves, found a lower state in HSE06 for 5 of them, by 0.2 to 0.5 eV, and at 7 of 183 stable charges.", "definitions": "The two parts are nearest neighbours of their kinds of site, and an interstitial lies beside its partner or on an atom beside it. A binding energy is the separate parts' energy less the pair's, so it's positive where they attract. At a fixed charge the parts share it in the cheapest way that their counted states allow, which may leave a hole (h⁺) or an electron (e⁻) to the crystal. At a given Fermi level each has its own stable charge, and electrons come and go at that level. A neutral defect is the lowest of its neutral state and its charged ones with their carriers given to the crystal, at the band's edge or self-trapped. Each charge has the lowest sites, shape and spin that were found for it, so a level may join states on unlike sites. Levels are thermodynamic. Stable charges, structures and unlabelled values are HSE06's. A level at or just beyond an edge is of a localised state, and may lie inside the real gap, above all where HSE06's is too narrow. Another functional's values are for the same charges, from its own valence band, and may lie outside its own gap. They're left out where no such state was obtained in it, or its lowest isn't counted. A state isn't counted if a carrier has over 30% of its weight spread on the far half of the atoms, so shallow, hydrogen-like levels are missing, and such a donor or acceptor shows as charged across the gap. Nor is one in which the host breaks down at an extreme charge, by joining its anions with more holes than the parts bring or by further atoms leaving their sites, though most that have a milder charge's shape do count, as do most pairs with v_O at +2. Such states weren't searched in full. A state's energy is its cell's less the perfect cell's, with its electrons exchanged at the valence band's top and no reservoir for its atoms. Its nearest atoms are in Å from its middle. An atom's moment is the spin in its share of the cell, which can be a neighbour's dangling bond's. A small v is a vacancy.", "band_gap_eV": {"HSE06": 4.18, "PBE0": 4.9, "r2SCAN": 3.03}, "binding_energies": {"at_fixed_charge": [{"reaction": "Cl_O(+1) + Ge_Ga(+1) → Cl_O–Ge_Ga(+2)", "binding_eV": {"HSE06": -0.83, "PBE0": -0.84, "r2SCAN": -0.84, "r2SCAN_in_the_large_cell": -0.84}}, {"reaction": "Cl_O(+1) + Ge_Ga(+1) + 2 e⁻ → Cl_O–Ge_Ga(0)", "binding_eV": {"HSE06": -0.13}}], "by_fermi_level_in_HSE06": [{"fermi_level": "the host's own trapped hole's", "reaction": "Cl_O(+1) + Ge_Ga(+1) → Cl_O–Ge_Ga(+2)", "binding_eV": {"HSE06": -0.83}}, {"fermi_level": "mid-gap", "reaction": "Cl_O(+1) + Ge_Ga(+1) → Cl_O–Ge_Ga(+2)", "binding_eV": {"HSE06": -0.83}}, {"fermi_level": "the conduction band's bottom", "reaction": "Cl_O(+1) + Ge_Ga(+1) + 2 e⁻ → Cl_O–Ge_Ga(0)", "binding_eV": {"HSE06": -0.13}}], "between_neutral_defects_in_HSE06": {"binding_eV": {"HSE06": -0.13}, "with_their_carriers_in_the_crystal": ["Cl_O(+1)", "Ge_Ga(+1)"]}, "further_apart_in_r2SCAN": {"charge": 2, "about": "Some pairings beyond nearest neighbours, on the nearest pair's kinds of site, each relaxed once at its spin, with no search. A negative energy means that it's bound more strongly.", "pairings": [{"sites_apart_Å": 3.53, "energy_above_the_nearest_pair_eV": {"r2SCAN": -0.32}}, {"sites_apart_Å": 3.65, "energy_above_the_nearest_pair_eV": {"r2SCAN": -0.34}}, {"sites_apart_Å": 4.4, "energy_above_the_nearest_pair_eV": {"r2SCAN": -0.42}}]}}, "stable_charges_in_HSE06": [2, 0], "charge_transition_levels": [{"transition": "(+2/0)", "above_valence_band_eV": {"HSE06": 3.83, "PBE0": 4.22, "r2SCAN": 2.91, "r2SCAN_in_the_large_cell": 2.91}, "below_conduction_band_in_HSE06_eV": 0.35}], "levels_of_metastable_charges_between": [{"transition": "(+2/+1)", "above_valence_band_eV": {"HSE06": 4.01, "r2SCAN": 3.03}, "below_conduction_band_in_HSE06_eV": 0.18}, {"transition": "(+1/0)", "above_valence_band_eV": {"HSE06": 3.65, "r2SCAN": 2.79}, "below_conduction_band_in_HSE06_eV": 0.53}], "parts_alone": {"Cl_O": {"stable_charges_in_HSE06": [1], "charge_transition_levels": []}, "Ge_Ga": {"stable_charges_in_HSE06": [1], "charge_transition_levels": []}}, "states": [{"method": "HSE06", "charge": 2, "stable_for_fermi_levels_eV": [0.0, 3.83], "net_spin_μB": 0, "structure": "One Cl lies 0.34 Å from a 3-fold site of O, with 2 Ga at 2.32 to 2.39 Å, 1 Ge at 2.38 Å and 6 O at 2.82 to 3.00 Å. One Ge lies on a 6-fold site of Ga, with 5 O at 1.84 to 1.95 Å and 1 Cl at 2.38 Å. Those two atoms are 2.38 Å apart.", "energy_eV": {"HSE06": -1029.426}, "of_which_Kumagai_Oba_correction_eV": 0.755, "nearest_atoms": ["Cl 0.33 0.82 -0.79", "Ge -0.33 -0.82 0.79", "O -0.48 -2.15 2.04", "O -2.10 -0.67 0.27", "O 0.00 -2.15 -0.49", "O 1.53 -0.71 1.24", "O -0.47 0.75 1.94", "Ga -0.61 0.86 -2.91", "Ga -0.33 2.56 0.72"], "next_state_found": {"method": "HSE06", "higher_by_eV": {"HSE06": 0.22}, "net_spin_μB": 0, "structure": "One Ge lies 0.45 Å from a 4-fold site of Ga, with 3 O at 1.72 to 1.73 Å and 1 Cl at 2.18 Å. One Cl lies 0.39 Å from a 3-fold site of O, with 1 Ge at 2.18 Å, 2 Ga at 2.44 to 2.45 Å and 9 O at 2.82 to 3.08 Å. Those two atoms are 2.18 Å apart."}}, {"method": "HSE06", "charge": 1, "stable_for_fermi_levels_eV": null, "net_spin_μB": 1, "structure": "One Ge lies 0.91 Å from a 4-fold site of Ga, with 3 O at 1.81 Å and 1 Cl at 2.53 Å. One Cl lies 0.36 Å from a 3-fold site of O, with 2 Ga at 2.38 Å, 1 Ge at 2.53 Å and 8 O at 2.89 to 2.95 Å. Those two atoms are 2.53 Å apart. Its largest moments, in μB, are 0.39 on Ge, 0.11 on O and 0.11 on O.", "energy_eV": {"HSE06": -1025.419}, "of_which_Kumagai_Oba_correction_eV": 0.233}, {"method": "HSE06", "charge": 0, "stable_for_fermi_levels_eV": [3.83, 4.18], "net_spin_μB": 0, "structure": "One Ge lies between the sites, with 3 O at 1.86 Å and 1 Ga at 2.40 Å. One Cl lies 0.34 Å from a 3-fold site of O, with 2 Ga at 2.34 Å, 1 Ge at 2.78 Å and 8 O at 2.90 to 2.97 Å. A 4-fold site of Ga is empty, 1.12 Å from the Ge and 1.66 Å from the Cl. Those two atoms are 2.78 Å apart.", "energy_eV": {"HSE06": -1021.765}, "of_which_Kumagai_Oba_correction_eV": 0, "nearest_atoms": ["Ge -0.51 0.00 -1.20", "Cl 0.60 0.00 1.35", "O -1.14 -1.55 -0.38", "O -1.14 1.54 -0.38", "O 1.33 0.00 -1.52", "Ga -0.02 -1.64 2.90", "Ga -0.01 1.65 2.91", "Ga -1.41 0.00 -3.42", "O -2.95 0.01 -2.21"], "next_state_found": {"method": "HSE06", "higher_by_eV": {"HSE06": 0.2}, "net_spin_μB": 0, "structure": "One Cl lies 0.52 Å from a 3-fold site of O, with 2 Ga at 2.22 to 2.38 Å, 1 Ge at 2.64 Å and 3 O at 2.75 to 2.86 Å. One Ge lies 0.32 Å from a 6-fold site of Ga, with 4 O at 1.97 to 2.37 Å and 1 Cl at 2.64 Å. Those two atoms are 2.64 Å apart."}}], "search": {"charges_tried": [-2, -1, 0, 1, 2, 3, 4, 5, 6], "r2SCAN_relaxations_in_the_small_cell": 512, "r2SCAN_relaxations_in_the_main_cell": 37, "HSE06_relaxations": 13}, "host_crystal": {"lattice": "relaxed in r²SCAN", "primitive_cell_Å": ["0.0000 3.0389 0.0000", "-1.3883 0.0000 5.6397", "6.1273 -1.5195 0.0024"], "atoms_Å": ["Ga 0.7000 0.0000 1.6630", "Ga 4.0390 1.5195 3.9792", "Ga 3.9246 0.0000 1.0480", "Ga 0.8144 1.5195 4.5941", "O 1.1667 0.0000 3.4363", "O 3.5723 1.5195 2.2059", "O 2.0360 0.0000 0.3591", "O 2.7030 1.5195 5.2830", "O 5.0319 0.0000 4.2674", "O -0.2929 1.5195 1.3748"], "static_permittivity_in_r2SCAN_xx_yy_zz": [10.2, 10.4, 12.2], "supercells": {"small": {"atoms": 80, "nearest_image_Å": 9.5}, "main": {"atoms": 170, "nearest_image_Å": 12.6, "matrix": [[-2, -2, -1], [-4, 1, 0], [1, -1, -2]], "k_point": [0.23, -0.188, -0.083]}, "large": {"atoms": 340, "nearest_image_Å": 16.3}}}, "notes_on_the_results": {"notes_with_values_in_HSE06_unless_they_name_another_method": ["In HSE06 the host traps a hole by itself, 0.24 eV from the band's edge, so a further one that a defect holds no more than 0.05 eV deeper isn't counted."]}, "run_times": ["search of many r²SCAN relaxations, four at a time, in the small cell, 13 runs (80 atoms): 658 to 2,400 s each on 16 vCPUs (AMD EPYC).", "r²SCAN relaxation, in the main cell, 42 runs: 52 to 355 s each on 8 vCPUs (AMD EPYC, Intel Xeon).", "HSE06 band edges, in the primitive cell (10 atoms): 16 s on 32 vCPUs (AMD EPYC).", "r²SCAN band edges, in the primitive cell, 2 runs (10 atoms): 4 to 44 s each on 32 vCPUs (AMD EPYC).", "HSE06 relaxation, in the main cell, 14 runs: 7 to 20 s each on one H100.", "r²SCAN relaxation, in the large cell: 58 s on 32 vCPUs (AMD EPYC).", "r²SCAN relaxation, in the large cell, 2 runs: 6 to 7 s each on one H100.", "PBE0 relaxation, in the main cell, 3 runs: 6 to 7 s each on one H100.", "PBE0 band edges, in the primitive cell (10 atoms): 13 s on 32 vCPUs (AMD EPYC)."]}